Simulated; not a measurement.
{"material": "Al(111) on Re-ended ReB₂(0001) (rhenium diboride structure)", "family": "metal films on borides", "design": {"metal": "Al(111)", "substrate": "ReB2(0001):Re"}, "interface": "Al(111) on Re-ended ReB₂(0001) (rhenium diboride structure)", "metal_structure": "fcc", "model": "A clean film on a clean face, at 0 K. It is strained to a common cell with at least six of its atoms to a layer, and never to a smaller one or a multiple of that, even where the two lattices match, so it usually meets the face at many different sites. The work of adhesion is the work to part them, or twice the metal's surface energy if that is less. The contact angle follows from it by the Young–Dupré equation.", "method": "r²SCAN+rVV10 with PAW at 450 eV, in the DFT code. The learned potential PET-MAD searched for the face's reconstruction and the film's placing, and DFT relaxed the lowest that it found, with the ceramic's lower half held and the film's outer layers rigid. There is no dipole correction. Each material's crystal and surface energy, and an insulator's band edges, were calculated once beforehand, and aren't among this design's timed runs.", "check_against_measurements": {"summary": "The work of adhesion was compared with published wetting, mostly read at second hand (Samsonov 1973, Passerone 2006 and 2007, and others). Nearly all is of liquid drops, whose works were divided by 0.78, the median ratio of the liquids' measured tensions to the calculated surface energies. On 18 pairs, changes were 1.21 J/m² off, against 1.36 for predicting none. All 18 were calculated to wet fully, though 13 were measured at over 90°, perhaps on oxidised faces. Each value is then twice the metal's surface energy, whatever the substrate. With one disputed pair, Cu on TiB₂, the method is no better than predicting no change. The height is unchecked. Those pairs are all on TiB₂, ZrB₂ and HfB₂, so the other borides are unchecked, as are films of Sb, Bi and compounds.", "properties": {"work of adhesion": {"bar": "missed, with an error in a change of 1.21 J/m² where at most 0.45 was allowed, and 55% of signs right where 80% were needed", "least_change_taken_as_resolved": "1.3 J/m²"}}}, "known_limit": "The work to part is the strained film's, while the metal's surface energy is the unstrained one. The contact angle, the cap on the work of adhesion and any interface energy therefore mix the two, and may be biased where the strain changes the film's area by over 5%, as it does in this cell. The size of that bias wasn't calculated.", "warnings": ["This face's ending names its highest atoms, or an ionic crystal's highest cation, which needn't make up its whole outer plane."], "caution": "Some of these results are doubtful; see the notes after them.", "work_of_adhesion_J_per_m2": 2.06, "work_to_part_J_per_m2": 4.57, "work_to_part_before_sides_relax_J_per_m2": 4.96, "work_to_part_by_PET_MAD_J_per_m2": 4.91, "given_back_as_sides_relax_J_per_m2": {"film": 0.31, "ceramic": 0.07}, "contact_angle_degrees": 0, "metal_surface_energy_J_per_m2": 1.03, "ceramic_surface_energy_mean_of_both_faces_J_per_m2": 4.27, "first_layer_above_highest_ceramic_atom_angstrom": 2.1, "first_layer_to_nearest_ceramic_atom": {"Al–Re": {"least_angstrom": 2.64, "mean_angstrom": 2.67, "film_atoms": 7, "film_atoms_near_the_least": 7, "near_means_within_angstrom": 0.35}, "Al–B": {"least_angstrom": 3.53, "mean_angstrom": 3.55, "film_atoms": 7, "film_atoms_near_the_least": 7, "near_means_within_angstrom": 0.35}}, "in_the_top_angstrom_of_a_cell_of_the_bare_face": "1 Re", "area_angstrom2": 50.9, "film_principal_strains": [0.0271, 0.0271], "angle_as_laid_between_film_shortest_in_plane_bond_and_face_shortest_repeat_degrees": 21.8, "k_mesh": [4, 4, 1], "crystals": ["ReB₂ is indexed in P63/mmc, with a = 2.897 Å, c = 7.457 Å, as DFT relaxed it. It started from the Crystallography Open Database's entry 2310090, which PET-MAD relaxed first."], "structure_relaxed_by_PET_MAD": {"cell_angstrom": [[-1.449, 7.527, 0.0], [-7.243, 2.509, 0.0], [0.0, 0.0, 32.886]], "elements": ["Re", "Re", "Re", "Re", "Re", "Re", "Re", "B", "B", "B", "B", "B", "B", "B", "B", "B", "B", "B", "B", "B", "B", "Re", "Re", "Re", "Re", "Re", "Re", "Re", "B", "B", "B", "B", "B", "B", "B", "B", "B", "B", "B", "B", "B", "B", "Re", "Re", "Re", "Re", "Re", "Re", "Re", "B", "B", "B", "B", "B", "B", "B", "B", "B", "B", "B", "B", "B", "B", "Re", "Re", "Re", "Re", "Re", "Re", "Re", "B", "B", "B", "B", "B", "B", "B", "B", "B", "B", "B", "B", "B", "B", "Al", "Al", "Al", "Al", "Al", "Al", "Al", "Al", "Al", "Al", "Al", "Al", "Al", "Al", "Al", "Al", "Al", "Al", "Al", "Al", "Al", "Al", "Al", "Al", "Al", "Al", "Al", "Al"], "positions_angstrom": [[-1.448, 4.179, 18.318], [-5.788, 6.691, 18.317], [-7.25, 4.182, 18.317], [-4.347, 4.171, 18.318], [-7.246, 9.197, 18.318], [-2.897, 1.67, 18.31], [-2.897, 6.685, 18.318], [-2.898, 3.342, 16.875], [-7.244, 5.852, 16.877], [-1.45, 0.83, 16.875], [-5.799, 3.34, 16.877], [-1.45, 5.85, 16.874], [-5.798, 8.359, 16.875], [-4.346, 5.848, 16.877], [-1.45, 4.178, 16.143], [-5.795, 6.687, 16.142], [-7.245, 4.178, 16.142], [-4.348, 4.177, 16.143], [-7.245, 9.196, 16.143], [-2.899, 1.669, 16.142], [-2.899, 6.686, 16.143], [-2.897, 3.342, 14.629], [-7.243, 5.852, 14.629], [-1.449, 0.833, 14.629], [-5.795, 3.342, 14.629], [-1.449, 5.852, 14.628], [-5.795, 8.361, 14.629], [-4.346, 5.851, 14.629], [-1.45, 4.179, 13.112], [-5.796, 6.688, 13.112], [-7.245, 4.179, 13.112], [-4.347, 4.179, 13.112], [-7.244, 9.197, 13.112], [-2.899, 1.67, 13.112], [-2.899, 6.688, 13.112], [-2.899, 3.344, 12.397], [-7.245, 5.853, 12.397], [-1.45, 0.835, 12.397], [-5.796, 3.344, 12.397], [-1.45, 5.853, 12.397], [-5.796, 8.362, 12.397], [-4.348, 5.853, 12.397], [-1.449, 4.182, 10.878], [-5.794, 6.691, 10.878], [-7.243, 4.182, 10.878], [-4.346, 4.182, 10.878], [-7.243, 9.2, 10.878], [-2.897, 1.673, 10.878], [-2.897, 6.691, 10.878], [-2.897, 3.345, 9.368], [-7.243, 5.854, 9.368], [-1.448, 0.836, 9.368], [-5.794, 3.345, 9.368], [-1.448, 5.854, 9.368], [-5.794, 8.363, 9.368], [-4.346, 5.854, 9.368], [-1.448, 4.182, 8.676], [-5.794, 6.69, 8.676], [-7.243, 4.182, 8.676], [-4.345, 4.182, 8.676], [-7.243, 9.2, 8.676], [-2.897, 1.672, 8.676], [-2.897, 6.69, 8.676], [-2.896, 3.345, 7.167], [-7.242, 5.854, 7.167], [-1.448, 0.836, 7.167], [-5.794, 3.345, 7.167], [-1.448, 5.854, 7.167], [-5.794, 8.363, 7.167], [-4.345, 5.854, 7.167], [-2.896, 5.017, 5.5], [-7.242, 7.526, 5.5], [-1.448, 2.508, 5.5], [-5.794, 5.017, 5.5], [-8.691, 10.036, 5.5], [-4.345, 2.508, 5.5], [-4.345, 7.526, 5.5], [-4.345, 4.181, 5.547], [-1.448, 4.181, 5.547], [-2.896, 1.672, 5.547], [-7.242, 4.181, 5.547], [-2.896, 6.69, 5.547], [-7.242, 9.199, 5.547], [-5.793, 6.69, 5.547], [-7.299, 10.86, 20.395], [-7.223, 5.901, 20.394], [-5.798, 8.346, 20.423], [-4.315, 5.809, 20.395], [-10.124, 10.867, 20.423], [-10.149, 5.866, 20.424], [-8.692, 8.362, 20.45], [-9.238, 9.914, 22.798], [-7.458, 5.216, 22.885], [-7.051, 8.087, 22.802], [-6.546, 10.991, 22.881], [-4.756, 6.39, 22.886], [-11.57, 11.714, 22.742], [-9.725, 7.1, 22.8], [-10.322, 8.608, 25.082], [-9.908, 11.475, 25.082], [-8.046, 6.816, 25.082], [-7.632, 9.683, 25.082], [-5.769, 5.024, 25.082], [-5.356, 7.891, 25.082], [-3.493, 3.231, 25.082], [-8.253, 11.236, 27.386], [-6.39, 6.577, 27.386], [-5.976, 9.444, 27.386], [-4.114, 4.785, 27.386], [-10.943, 10.161, 27.386], [-9.081, 5.502, 27.386], [-8.667, 8.369, 27.386]]}, "structure_relaxed_by_DFT": {"cell_angstrom": [[-1.449, 7.527, 0.0], [-7.243, 2.509, 0.0], [0.0, 0.0, 32.886]], "elements": ["Re", "Re", "Re", "Re", "Re", "Re", "Re", "B", "B", "B", "B", "B", "B", "B", "B", "B", "B", "B", "B", "B", "B", "Re", "Re", "Re", "Re", "Re", "Re", "Re", "B", "B", "B", "B", "B", "B", "B", "B", "B", "B", "B", "B", "B", "B", "Re", "Re", "Re", "Re", "Re", "Re", "Re", "B", "B", "B", "B", "B", "B", "B", "B", "B", "B", "B", "B", "B", "B", "Re", "Re", "Re", "Re", "Re", "Re", "Re", "B", "B", "B", "B", "B", "B", "B", "B", "B", "B", "B", "B", "B", "B", "Al", "Al", "Al", "Al", "Al", "Al", "Al", "Al", "Al", "Al", "Al", "Al", "Al", "Al", "Al", "Al", "Al", "Al", "Al", "Al", "Al", "Al", "Al", "Al", "Al", "Al", "Al", "Al"], "positions_angstrom": [[-1.449, 4.186, 18.295], [-5.787, 6.694, 18.291], [-7.248, 4.188, 18.291], [-4.346, 4.176, 18.291], [-7.245, 9.199, 18.296], [-2.896, 1.674, 18.303], [-2.893, 6.69, 18.296], [-2.896, 3.346, 16.846], [-7.242, 5.86, 16.844], [-1.449, 0.837, 16.847], [-5.799, 3.346, 16.844], [-1.448, 5.856, 16.845], [-5.794, 8.366, 16.847], [-4.343, 5.852, 16.844], [-1.448, 4.183, 16.112], [-5.793, 6.692, 16.109], [-7.244, 4.184, 16.109], [-4.346, 4.181, 16.108], [-7.244, 9.201, 16.112], [-2.897, 1.673, 16.116], [-2.897, 6.69, 16.112], [-2.896, 3.346, 14.608], [-7.243, 5.856, 14.607], [-1.449, 0.837, 14.608], [-5.795, 3.345, 14.607], [-1.448, 5.855, 14.606], [-5.794, 8.365, 14.608], [-4.344, 5.855, 14.607], [-1.448, 4.182, 13.098], [-5.794, 6.691, 13.098], [-7.243, 4.182, 13.098], [-4.346, 4.181, 13.098], [-7.243, 9.2, 13.098], [-2.897, 1.673, 13.099], [-2.896, 6.691, 13.098], [-2.896, 3.345, 12.376], [-7.242, 5.855, 12.376], [-1.448, 0.836, 12.376], [-5.794, 3.346, 12.376], [-1.448, 5.854, 12.375], [-5.794, 8.364, 12.376], [-4.345, 5.854, 12.376], [-1.449, 4.182, 10.878], [-5.794, 6.691, 10.878], [-7.243, 4.182, 10.878], [-4.346, 4.182, 10.878], [-7.243, 9.2, 10.878], [-2.897, 1.673, 10.878], [-2.897, 6.691, 10.878], [-2.897, 3.345, 9.368], [-7.243, 5.854, 9.368], [-1.448, 0.836, 9.368], [-5.794, 3.345, 9.368], [-1.448, 5.854, 9.368], [-5.794, 8.363, 9.368], [-4.346, 5.854, 9.368], [-1.448, 4.182, 8.676], [-5.794, 6.69, 8.676], [-7.243, 4.182, 8.676], [-4.345, 4.182, 8.676], [-7.243, 9.2, 8.676], [-2.897, 1.672, 8.676], [-2.897, 6.69, 8.676], [-2.896, 3.345, 7.167], [-7.242, 5.854, 7.167], [-1.448, 0.836, 7.167], [-5.794, 3.345, 7.167], [-1.448, 5.854, 7.167], [-5.794, 8.363, 7.167], [-4.345, 5.854, 7.167], [-2.896, 5.017, 5.5], [-7.242, 7.526, 5.5], [-1.448, 2.508, 5.5], [-5.794, 5.017, 5.5], [-8.691, 10.036, 5.5], [-4.345, 2.508, 5.5], [-4.345, 7.526, 5.5], [-4.345, 4.181, 5.547], [-1.448, 4.181, 5.547], [-2.896, 1.672, 5.547], [-7.242, 4.181, 5.547], [-2.896, 6.69, 5.547], [-7.242, 9.199, 5.547], [-5.793, 6.69, 5.547], [-7.304, 10.87, 20.376], [-7.219, 5.914, 20.373], [-5.792, 8.35, 20.408], [-4.309, 5.803, 20.375], [-10.122, 10.879, 20.409], [-10.155, 5.867, 20.409], [-8.69, 8.367, 20.441], [-9.236, 9.932, 22.792], [-7.447, 5.215, 22.871], [-7.039, 8.07, 22.792], [-6.551, 11.008, 22.867], [-4.767, 6.376, 22.874], [-11.568, 11.712, 22.746], [-9.748, 7.092, 22.79], [-10.321, 8.609, 25.079], [-9.907, 11.477, 25.079], [-8.044, 6.817, 25.079], [-7.63, 9.685, 25.079], [-5.768, 5.025, 25.079], [-5.354, 7.892, 25.079], [-3.491, 3.233, 25.079], [-8.251, 11.238, 27.382], [-6.389, 6.578, 27.382], [-5.975, 9.446, 27.382], [-4.112, 4.786, 27.382], [-10.942, 10.163, 27.382], [-9.079, 5.503, 27.382], [-8.665, 8.37, 27.382]]}, "work_of_adhesion_is_capped": "The calculated work to part is larger than the metal's own work of cohesion, so the work of adhesion is the latter. The work to part is the interface's, and a margin of under about 0.1 J/m² doesn't settle which would break first.", "notes_on_the_results": {"warnings": ["The first layer's atoms have moved sideways against one another by 1.0 Å in rms, so that layer has turned or rearranged under the rest of the film, and the results are for that structure. In PET-MAD this placing takes 4.91 J/m² to part, against a median of 4.91 for all 16.", "Relaxed from where they part, the two sides would give 4.87 J/m². The work to part is less, since a side lies lower when it's relaxed as it was first made."]}, "run_times": ["search of a film's placings with PET-MAD (112 atoms): 162 s on 16 vCPUs (AMD EPYC).", "r²SCAN+rVV10 relaxation of a slab, 5 runs (28 to 112 atoms): 45 to 158 s each on 16 vCPUs (AMD EPYC, Intel Xeon)."]}